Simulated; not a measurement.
{"formula": "LaNiZnSn2", "space_group": "P4/nmm", "property": "Mössbauer parameters", "of": {"nucleus": "119Sn"}, "method": {"name": "r²SCAN", "program": "dft", "known_error": "In our tests its isomer shifts missed 27 measured ones by 0.12 mm/s on average, and its splittings were typically a quarter off, and too large for tin(II)."}, "notes": ["The parameters are for atoms at rest. Velocities are for the γ ray of 23.87 keV. The splitting has the sign of eQVzz, for the excited level's tabulated quadrupole moment Q of −132 mb (Stone, IAEA, INDC(NDS)-0833, 2021). A site's number counts its element's sites in the structure's order.", "The isomer shift is against CaSnO₃ or SnO₂, from the density at the nucleus by a straight line that is fitted to the measured shifts of 27 sites. How well it ranks similar crystals hasn't been tested.", "Spin–orbit coupling is left out, which can move the gradients at and beside Sn. In our tests it moved some heavy elements' by next to nothing, and Bi's in Bi₂Se₃ by over half."], "values": {"sites": {"Sn1": {"isomer_shift_mm_per_s": 1.7, "quadrupole_splitting_mm_per_s": 1.15, "Vzz_1e21_V_per_m2": -13.8, "asymmetry": 0, "Vzz_axis": "along c"}, "Sn2": {"isomer_shift_mm_per_s": 1.8, "quadrupole_splitting_mm_per_s": 0.19, "Vzz_1e21_V_per_m2": -2.28, "asymmetry": 0, "Vzz_axis": "along c (towards a neighbouring Ni)"}}, "mean_isomer_shift_mm_per_s": 1.75}, "structure": {"origin_choice": 2, "cell": {"a": 4.503, "c": 10.64}, "sites": [["La", "2c", 0.25, 0.25, 0.2581], ["Ni", "2c", 0.25, 0.25, 0.6169], ["Zn", "2a", 0.75, 0.25, 0], ["Sn", "2b", 0.75, 0.25, 0.5], ["Sn", "2c", 0.25, 0.25, 0.8519]], "relaxed_in": "r²SCAN", "starting_structure": "a guess, made by putting other elements into another crystal's structure, and relaxing or resizing it with learned potentials"}, "ground_state": {"method": "r²SCAN", "program": "dft", "energy_above_hull_meV_per_atom": 1, "magnetic_order": "none"}, "notes_on_the_results": {"notes": ["By Löwdin's projections, Sn1's valence shell holds 1.38 s and 2.92 p electrons, of which the p orbital along the axis of Vzz holds 1.12 electrons, and the two across it 0.90 each on average; Sn2's valence shell holds 1.51 s and 3.51 p electrons, of which the p orbital along the axis of Vzz holds 1.18 electrons, and the two across it 1.17 each on average. These counts move charge from anions to cations, so they compare only between sites with like neighbours, and to about 0.03 electron. In our tests such counts followed large changes of a gradient, but not always those of about 10%. In a few test crystals an s electron was worth about +3.6 mm/s of shift, and a p electron −0.4."]}, "run_times": {"this_property": ["r²SCAN single point with electric field gradients (10 atoms, 1,960 k-points): 22 s on 16 vCPUs (AMD EPYC).", "r²SCAN single point with electric field gradients (10 atoms, 864 k-points): 44 s on 4 vCPUs (AMD EPYC).", "r²SCAN single point (10 atoms, 384 k-points): 35 s on 4 vCPUs (AMD EPYC).", "Together these used 11 vCPU-minutes."]}}